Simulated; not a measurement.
{"layers_of": "(CH3)3CN", "formula": "C4H9N", "series": "Only the coverage changes.", "face": "β-Mo₂N(001)", "about": "Part of a network of reactions for the thermal atomic layer deposition of Mo2N on itself. The slab was cut from the crystal at rev-vdW-DF2's lattice (a = 4.244, c = 7.987 Å), and is 10.3 Å thick, with its lowest 67% of atoms held and Mo and N outermost. In rev-vdW-DF2 it had the lowest surface energy of 12 endings with the film's own formula, of 8 low-index faces that aren't polar, each in its smallest cell. In rev-vdW-DF2's tests of this slab with Cl, CO and an adatom, a finer k-mesh than the energies' moved an energy of adsorption by up to 0.03 eV (1.3%), a wider cell (where the site was the same) by 0.01 eV (0.4%), and more held layers by 0.01 eV (0.6%), where the percentages are of those energies' mean size. In rev-vdW-DF2 3.5% of the bulk crystal's phonon modes are imaginary, down to 125i cm⁻¹, so it may distort, though this slab didn't. By that functional's static energies this ending would take up more N wherever the film is stable, so a lone fragment here binds to a face that would probably be partly covered. Vibrations are taken on a rigid slab, so by the reduced mass the stretch of a bond to one of its N, other than H's, can be a quarter or more too low. The film is taken to be this form of the crystal, though it may grow in another, or be amorphous.", "method": "Plane-wave PAW DFT in our DFT code. rev-vdW-DF2 made the structures and vibrations, from starts that learned potentials proposed, and r²SCAN+rVV10, optB88-vdW and RPBE are single points on those structures. optB88-vdW is close kin to rev-vdW-DF2, so their agreement shows little. RPBE has no dispersion, so it binds large fragments too weakly, to the slab and to each other. A star marks what is adsorbed. Energies are electronic, with no zero-point energy unless they say so. PET-MAD ran with D3 dispersion. The slab is Mo72N36, with its lowest 72 atoms held, in a cell of 1.08 nm² by 30 Å, with a dipole correction. Its k-mesh is 2×2 shifted for structures and 3×3 shifted for energies, which are extrapolated from a Gaussian smearing of 0.2 eV. Each energy had a search for lower electronic states. rev-vdW-DF2's also tested for a magnet, and the other methods have spin only where it found one. Each layer is the lowest that was found with every copy whole and touching the slab, and with no atom of the slab over about 1.8 Å from its site. It has to repeat with the cell, so an order that doesn't fit is missed. Copies may not come within bonding distance, of about 1.25 single bonds, except by metal, Si or B atoms, or as bare P. Nothing here tests a layer against breaking up, or against a compound of the film. The cell holds only a few copies, and some counts can't pack evenly in it. So where the binding jumps, and by how much, depends on the cell as well as on the ligand. ", "known_errors": ["Against 9 binding energies of H, O and small molecules on Ru, Rh and Ir, derived from measurements, the mean absolute error was 0.33 eV (29% of the mean size) in rev-vdW-DF2, 0.49 (43%) in r²SCAN+rVV10, 0.33 (29%) in optB88-vdW and 0.29 (25%) in RPBE. In rev-vdW-DF2, all of them were too strong. RPBE's error is mostly that of NH₃ and two alkanes, which it binds too weakly or not at all. In rev-vdW-DF2, 7 differences between them of over 0.2 eV (0.61 on average) were 25% off, and 100% had the right sign. So rev-vdW-DF2 missed our pass mark (0.2 eV and 25%, with differences under 50% off and 85% right in sign). Trends between faces are barely tested. No measured case had a halogen, a precursor or a large ligand, or was on Mo or a compound.", "Against the 7 densest layers seen in vacuum on Ru and Rh, the mean absolute error was 0.10 of a layer (17% of the mean size) in rev-vdW-DF2, 0.14 (23%) in r²SCAN+rVV10, 0.10 (17%) in optB88-vdW and 0.08 (14%) in RPBE. Ours end where one more molecule binds by under 30 kT, partly at assumed temperatures, and Cl's and Br's were 56% and 31% too dense in rev-vdW-DF2, though slow sticking may limit the measured ones. Against 2 measured falls of binding with coverage on Ru, the mean absolute error was 0.18 eV (41% of the mean size) in rev-vdW-DF2, 0.15 (34%) in r²SCAN+rVV10, 0.18 (40%) in optB88-vdW and 0.07 (16%) in RPBE. So rev-vdW-DF2 met our pass mark (20% in the layers, and 0.2 eV and 50% in the falls). No measured case was of a large ligand, or on Mo or a compound.", "For 42 random fragments and faces, a search twice as long from another seed differed by 0.010 eV a copy on average over 216 counts (4% of their mean change with coverage), and 0.24 at worst, where no atom of the slab had moved by over 0.8 Å. Where one had, it was 0.037 eV a copy on average over 69 counts (11% of their mean change with coverage), and 0.23 at worst.", "In 54 random cases with no spin in the narrower cells, VASP's r²SCAN+rVV10 gave the changes in a copy's mean energy with coverage within 0.011 eV of this program's on average (2.4% of their mean size), and 0.05 eV at worst."], "search": "At each count the learned potential PET-MAD began 48 to 96 relaxations, of ordered and random arrangements and of changes to the lowest. Another learned potential also ranked the lowest, with short anneals. DFT relaxed up to 4 of each count, and a lower one may exist.", "reaction": "4 CH4(g) + NH3(g) → (CH3)3CN* + 5 H2(g)", "how_to_read": "A further copy's energy is the mean for those added since the row before. Structures have z from the clean slab's highest atom, and leave out H. Distances between copies leave out H.", "clean_face_in_rev-vdW-DF2": {"sides_Å": [[12.0, 0.0], [-3.0, 9.0]], "repeats_of_its_smallest_cell": 6, "work_function_eV": 4.15, "highest_atoms_Å": "Mo 4.51 4.50 -2.17; Mo 7.51 1.50 -2.17; Mo -1.49 4.50 -2.17; Mo 1.51 1.50 -2.17; Mo 1.51 7.50 -2.16; Mo 7.51 7.50 -2.17; N 6.01 6.00 -2.27; N 9.01 3.00 -2.27; N 0.01 6.00 -2.27; N 3.01 3.00 -2.27; N 6.01 0.00 -2.26; N 0.01 0.00 -2.27; Mo 7.51 4.50 -2.06; Mo 10.51 1.50 -2.06; Mo 1.51 4.50 -2.06; Mo 4.51 1.50 -2.06; Mo 4.51 7.50 -2.06; Mo -1.49 7.50 -2.06; Mo 6.01 3.00 -0.35; Mo 9.01 0.00 -0.34; Mo 0.01 3.00 -0.35; Mo 3.01 0.00 -0.35; Mo 3.01 6.00 -0.34; Mo 9.01 6.00 -0.34; N 4.51 4.50 0.00; N 7.51 1.50 0.00; N -1.49 4.50 0.00; N 1.51 1.50 0.00; N 1.51 7.50 0.00; N 7.51 7.50 0.00; Mo 6.01 6.00 -0.27; Mo 9.01 3.00 -0.27; Mo 0.01 6.00 -0.27; Mo 3.01 3.00 -0.27; Mo 6.01 0.00 -0.27; Mo 0.01 0.00 -0.27"}, "layers": [{"copies": 1, "per_nm²": 0.9, "each_further_copy_eV": {"rev-vdW-DF2": 1.38, "r²SCAN+rVV10": 1.72, "optB88-vdW": 1.28, "RPBE": 3.39, "range": "2.11 eV, 109% of their mean size (0.44 eV without RPBE)", "signs": "agree"}, "in_rev-vdW-DF2": {"copies_by_their_bonds": {"N to 4 Mo": 1}, "bonds_to_the_slab_Å": {"N–Mo": "2.25 to 2.34"}, "mean_bader_charge_e": -0.93, "work_function_eV": 3.69, "largest_move_of_a_slab_atom_Å": 0.17, "structure_Å": "C 9.37 0.57 2.86; C 10.52 1.48 2.40; C 10.30 2.89 2.96; C 11.85 0.92 2.90; N 10.54 1.53 0.89"}}, {"copies": 2, "per_nm²": 1.9, "each_further_copy_eV": {"rev-vdW-DF2": 1.46, "r²SCAN+rVV10": 1.76, "optB88-vdW": 1.34, "RPBE": 3.6, "range": "2.26 eV, 111% of their mean size (0.42 eV without RPBE)", "signs": "agree"}, "mean_of_all_copies_eV": {"rev-vdW-DF2": 1.42, "r²SCAN+rVV10": 1.74, "optB88-vdW": 1.31, "RPBE": 3.49}, "in_rev-vdW-DF2": {"copies_by_their_bonds": {"N to 4 Mo": 2}, "bonds_to_the_slab_Å": {"N–Mo": "2.22 to 2.45"}, "to_the_nearest_other_copy_Å": "3.85", "mean_bader_charge_e": -0.93, "work_function_eV": 3.45, "largest_move_of_a_slab_atom_Å": 0.21, "structure_Å": "C 9.66 0.36 2.88; C 10.53 1.54 2.43; C 9.92 2.85 2.93; C 11.94 1.38 3.00; N 10.59 1.56 0.93; C 5.94 1.35 3.00; C 4.54 1.54 2.43; C 3.95 2.86 2.94; C 3.65 0.37 2.87; N 4.59 1.57 0.93"}}, {"copies": 3, "per_nm²": 2.8, "each_further_copy_eV": {"rev-vdW-DF2": 2.39, "r²SCAN+rVV10": 2.63, "optB88-vdW": 2.19, "RPBE": 4.69, "range": "2.50 eV, 84% of their mean size (0.44 eV without RPBE)", "signs": "agree"}, "mean_of_all_copies_eV": {"rev-vdW-DF2": 1.74, "r²SCAN+rVV10": 2.04, "optB88-vdW": 1.6, "RPBE": 3.89}, "in_rev-vdW-DF2": {"copies_by_their_bonds": {"N to 3 Mo": 2, "N to 4 Mo": 1}, "bonds_to_the_slab_Å": {"N–Mo": "2.09 to 2.42"}, "to_the_nearest_other_copy_Å": "3.55 to 3.57", "mean_bader_charge_e": -0.92, "work_function_eV": 3.23, "largest_move_of_a_slab_atom_Å": 0.3, "structure_Å": "C 9.39 -0.23 2.92; C 10.26 0.97 2.50; C 9.73 2.24 3.17; C 11.70 0.66 2.94; N 10.25 1.16 1.01; C 5.97 0.83 2.84; C 4.69 1.55 2.43; C 4.75 2.97 2.99; C 3.48 0.78 2.98; N 4.60 1.59 0.93; C 1.23 3.83 3.39; C 1.21 5.05 2.48; C -0.11 5.81 2.75; C 2.38 5.98 2.85; N 1.32 4.67 1.03"}}, {"copies": 4, "per_nm²": 3.7, "each_further_copy_eV": {"rev-vdW-DF2": 2.27, "r²SCAN+rVV10": 2.29, "optB88-vdW": 2.0, "RPBE": 4.7, "range": "2.70 eV, 96% of their mean size (0.29 eV without RPBE)", "signs": "agree"}, "mean_of_all_copies_eV": {"rev-vdW-DF2": 1.87, "r²SCAN+rVV10": 2.1, "optB88-vdW": 1.7, "RPBE": 4.09}, "in_rev-vdW-DF2": {"copies_by_their_bonds": {"N to 3 Mo": 1, "N to 1 Mo": 1, "N to 2 Mo": 1, "N to 4 Mo": 1}, "bonds_to_the_slab_Å": {"N–Mo": "1.77 to 2.57"}, "to_the_nearest_other_copy_Å": "3.31 to 3.41", "mean_bader_charge_e": -0.83, "work_function_eV": 2.97, "largest_move_of_a_slab_atom_Å": 0.34, "structure_Å": "C 5.80 0.11 2.61; C 4.64 1.10 2.38; C 4.62 2.07 3.59; C 3.32 0.31 2.39; N 4.80 1.73 1.03; C 12.05 -0.30 4.18; C 11.17 0.42 3.13; C 11.08 1.90 3.54; C 9.75 -0.16 3.09; N 11.73 0.28 1.81; C 0.18 5.21 3.30; C 1.52 4.98 2.60; C 1.77 3.48 2.46; C 2.65 5.60 3.44; N 1.50 5.59 1.27; C 6.17 5.04 2.94; C 7.50 4.55 2.39; C 7.91 3.22 3.00; C 8.59 5.57 2.70; N 7.38 4.39 0.91"}}, {"copies": 5, "per_nm²": 4.6, "each_further_copy_eV": {"rev-vdW-DF2": 5.13, "r²SCAN+rVV10": 5.22, "optB88-vdW": 4.97, "RPBE": 8.27, "range": "3.30 eV, 56% of their mean size (0.25 eV without RPBE)", "signs": "agree"}, "mean_of_all_copies_eV": {"rev-vdW-DF2": 2.52, "r²SCAN+rVV10": 2.73, "optB88-vdW": 2.36, "RPBE": 4.93}, "in_rev-vdW-DF2": {"copies_by_their_bonds": {"N to 1 Mo": 2, "C to 1 Mo; H to 1 Mo (×2); N to 2 Mo": 1, "N to 4 Mo": 1, "H to 1 Mo; N to 3 Mo": 1}, "bonds_to_the_slab_Å": {"C–Mo": "2.64", "H–Mo": "2.08 to 2.17", "N–Mo": "1.77 to 2.38"}, "to_the_nearest_other_copy_Å": "2.90 to 3.03", "mean_bader_charge_e": -0.79, "work_function_eV": 2.83, "largest_move_of_a_slab_atom_Å": 0.51, "structure_Å": "C 6.91 5.76 2.62; C 7.59 4.43 2.40; C 6.46 3.43 2.13; C 8.22 4.09 3.82; N 8.52 4.46 1.27; C 11.20 2.95 2.61; C 10.62 1.59 2.30; C 11.53 0.46 2.77; C 9.27 1.38 2.94; N 10.45 1.49 0.83; C -2.03 6.62 3.12; C -0.51 6.67 3.06; C -0.06 8.11 3.18; C 0.06 5.89 4.26; N -0.11 6.17 1.77; C 4.98 7.65 3.66; C 4.15 7.71 2.33; C 3.27 6.47 2.25; C 3.25 8.92 2.52; N 4.85 7.85 1.02; C 4.19 1.78 3.80; C 3.28 2.97 3.48; C 3.82 4.17 4.28; C 1.91 2.67 4.10; N 3.15 3.12 2.02"}}, {"copies": 6, "per_nm²": 5.6, "each_further_copy_eV": {"rev-vdW-DF2": 7.82, "r²SCAN+rVV10": 7.81, "optB88-vdW": 7.66, "RPBE": 11.12, "range": "3.46 eV, 40% of their mean size (0.16 eV without RPBE)", "signs": "agree"}, "mean_of_all_copies_eV": {"rev-vdW-DF2": 3.41, "r²SCAN+rVV10": 3.57, "optB88-vdW": 3.24, "RPBE": 5.96}, "in_rev-vdW-DF2": {"copies_by_their_bonds": {"C to 1 Mo; H to 1 Mo; N to 1 Mo": 3, "N to 1 Mo": 2, "C to 1 Mo; H to 1 Mo (×2); N to 1 Mo": 1}, "bonds_to_the_slab_Å": {"C–Mo": "2.52 to 2.63", "H–Mo": "2.00 to 2.15", "N–Mo": "1.77 to 1.80"}, "to_the_nearest_other_copy_Å": "2.65 to 2.89", "mean_bader_charge_e": -0.65, "work_function_eV": 2.98, "largest_move_of_a_slab_atom_Å": 0.52, "structure_Å": "C 11.92 2.96 2.18; C 10.53 3.06 2.80; C 10.48 4.36 3.60; C 10.21 2.05 3.91; N 9.63 2.93 1.67; C 4.34 1.75 3.67; C 3.43 2.95 3.48; C 4.21 4.22 3.83; C 2.43 2.85 4.71; N 3.03 2.93 2.04; C 6.85 3.58 2.07; C 7.03 5.03 2.50; C 8.36 5.66 2.07; C 6.95 5.07 4.07; N 6.08 5.75 1.67; C 1.20 5.70 4.01; C 1.36 6.41 2.66; C 2.69 6.01 2.02; C 1.33 7.88 3.04; N 0.40 6.06 1.65; C 8.86 -0.04 2.14; C 7.53 -0.19 2.88; C 7.24 0.80 4.02; C 7.68 -1.49 3.69; N 6.58 -0.12 1.76; C 1.48 -1.43 2.69; C 0.37 -0.50 3.06; C 1.08 0.62 3.80; C -0.61 -1.11 4.09; N -0.13 -0.08 1.76"}}], "denser_layers": "The search stopped once further copies bound over 3.5 eV more weakly than a lone one on PET-MAD. Beyond 4 in the cell further copies bind over 3.5 eV more weakly than a lone one in rev-vdW-DF2, so those rows are forced packings. A real layer may saturate well before that.", "whether_the_methods_agree_on_further_copies": {"margin_eV": 0.05, "on_each_member's_sign": {"agree": 6, "disagree": 0}, "on_each_pair's_order": {"agree": 13, "disagree": 0, "too_close_to_tell": 2}}, "run_times": ["a search for a fragment's layers with the learned potential PET-MAD (192 atoms): 5,010 s on 16 vCPUs (Intel Xeon).", "anneals by molecular dynamics, and relaxations with a learned potential, and not DFT, 6 runs (122 to 192 atoms): 86 to 128 s each on one shared H100.", "relaxations with a learned potential, and not DFT, 6 runs (122 to 192 atoms): 2 to 3 s each on one shared H100.", "rev-vdW-DF2 relaxation of a slab in our DFT code, 25 runs (108 to 192 atoms): 56 to 810 s each on 16 vCPUs (AMD EPYC, Intel Xeon).", "rev-vdW-DF2 single point on a slab in our DFT code, with a search for lower electronic states, 8 runs (108 to 192 atoms): 44 to 901 s each on 16 vCPUs (AMD EPYC, Intel Xeon).", "r²SCAN+rVV10 single point on a slab in our DFT code, with a search for lower electronic states, 7 runs (108 to 192 atoms): 206 to 980 s each on 16 vCPUs (AMD EPYC, Intel Xeon).", "optB88-vdW single point on a slab in our DFT code, with a search for lower electronic states, 7 runs (108 to 192 atoms): 88 to 247 s each on 16 vCPUs (AMD EPYC, Intel Xeon).", "RPBE single point on a slab in our DFT code, with a search for lower electronic states, 7 runs (108 to 192 atoms): 61 to 120 s each on 16 vCPUs (AMD EPYC)."]}